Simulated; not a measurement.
{"formula": "K2NiF4", "space_group": "I4/mmm", "property": "infrared spectrum", "method": {"name": "r²SCAN+U (U = 2.4 eV on Ni), from the harmonic vibrations at Γ and the Born charges, with those charges from Berry phases, and with the electronic permittivity in HSE06", "program": "dft", "known_error": "In our tests of r²SCAN on 200 measured infrared and Raman lines of 41 crystals, half of the frequencies were within 1.6% and nine in ten within 7%, soft ones worst, but no intensity was compared with a measurement; none of those tests was on a magnet."}, "notes": ["In our tests HSE06's electronic permittivity was 5% below the measured one in MnO, and 7 to 25% below PBEsol+U's in four oxides.", "By symmetry, the optical modes are 2A1g + 2Eg, seen in Raman spectra alone; 3A2u + 4Eu, seen in infrared spectra alone; and B2u, seen in neither.", "Only a few kinds of bond are examined in naming a mode's motion, so it may also stretch others.", "The magnetic order has less symmetry than the atoms, and the modes are averaged over its domains, so any splitting that it causes is left out.", "The lines are at their harmonic, transverse frequencies. Stability away from Γ wasn't calculated. Intensities are areas, averaged over directions and for a mole of the formula as it's written. A relative one has the largest as 100, and is null where symmetry forbids the line. Brackets give the direction of the field that is absorbed. Only the main shares of the kinetic energy are given.", "The remaining notes are on the crystal's structure and ground state.", "In our tests on five chlorides and bromides, the gap in r²SCAN with a U was up to 1.5 eV too narrow. We have tested no fluoride, whose gap may be several eV too narrow.", "r²SCAN+U can choose the wrong magnetic order, or give one to a crystal that really has none."], "values": {"infrared_active_lines": 7, "strongest_line_cm-1": 456, "its_intensity_km_per_mol": 363, "total_intensity_km_per_mol": 1234, "highest_polar_longitudinal_frequency_cm-1": 512, "lines": [{"frequency_cm-1": 111, "symmetry": "Eg", "relative_intensity": null, "raman_active": true, "kinetic_energy": "K 96%"}, {"frequency_cm-1": 130, "symmetry": "Eu (⊥ c)", "relative_intensity": 54, "raman_active": false, "kinetic_energy": "K 62%, F 21%, Ni 17%"}, {"frequency_cm-1": 165, "symmetry": "Eg", "relative_intensity": null, "raman_active": true, "kinetic_energy": "F 96%"}, {"frequency_cm-1": 172, "symmetry": "A2u (∥ c)", "relative_intensity": 26, "raman_active": false, "kinetic_energy": "K 63%, F 19%, Ni 18%"}, {"frequency_cm-1": 181, "symmetry": "Eu (⊥ c)", "relative_intensity": 6, "raman_active": false, "kinetic_energy": "F 90%"}, {"frequency_cm-1": 187, "symmetry": "A1g", "relative_intensity": null, "raman_active": true, "kinetic_energy": "K 100%"}, {"frequency_cm-1": 210, "symmetry": "B2u", "relative_intensity": null, "raman_active": false, "kinetic_energy": "F 100%"}, {"frequency_cm-1": 241, "symmetry": "Eu (⊥ c)", "relative_intensity": 71, "raman_active": false, "kinetic_energy": "F 70%, Ni 30%"}, {"frequency_cm-1": 283, "symmetry": "A2u (∥ c)", "relative_intensity": 9, "raman_active": false, "kinetic_energy": "F 78%, Ni 22%"}, {"frequency_cm-1": 376, "symmetry": "A1g", "relative_intensity": null, "raman_active": true, "kinetic_energy": "F 100%", "motion": "stretches Ni–F"}, {"frequency_cm-1": 378, "symmetry": "A2u (∥ c)", "relative_intensity": 73, "raman_active": false, "kinetic_energy": "F 68%, Ni 32%", "motion": "stretches Ni–F"}, {"frequency_cm-1": 456, "symmetry": "Eu (⊥ c)", "relative_intensity": 100, "raman_active": false, "kinetic_energy": "F 83%, Ni 17%", "motion": "stretches Ni–F"}]}, "structure": {"cell": {"a": 4.01, "c": 13.039}, "sites": [["K", "4e", 0, 0, 0.3548], ["Ni", "2a", 0, 0, 0], ["F", "4c", 0, 0.5, 0], ["F", "4e", 0, 0, 0.1539]], "relaxed_in": "r²SCAN+U (U = 2.4 eV on Ni)", "starting_structure": "a measured one from the Crystallography Open Database"}, "ground_state": {"method": "r²SCAN+U", "program": "dft", "energy_above_hull_meV_per_atom": 0, "magnetic_order": "antiferromagnetic"}, "notes_on_the_results": {"notes": ["The Born charges, as means over directions and each element's atoms, are 1.17 for K, 2.05 for Ni and −1.10 for F. A line's dipole needn't follow from the mean Born charges, since their principal values run from −1.73 to −0.74 for F."]}, "run_times": {"this_property": ["r²SCAN+U finite-difference Γ-point phonons with their ground state (14 atoms, 48 k-points, spin-polarised): 45 s on 16 vCPUs (AMD EPYC).", "r²SCAN+U single point with Berry-phase polarisation, 8 runs (14 atoms, 4×4×4 k-mesh, spin-polarised): 13 to 27 s each on 4 vCPUs (AMD EPYC), summing to 3.1 min.", "r²SCAN+U single point with Berry-phase polarisation, 3 runs (14 atoms, 4×4×4 k-mesh, spin-polarised): 11 to 13 s each on 16 vCPUs (AMD EPYC), summing to 35 s.", "HSE06 single point (14 atoms, 16 k-points, spin-polarised): 14 s on 16 vCPUs (AMD EPYC).", "HSE06 DFPT permittivity and Born charges with their ground state (14 atoms, 16 k-points, further k-points of its own for the field's response, spin-polarised): 1.7 min on 16 vCPUs (AMD EPYC).", "Together these used 64 vCPU-minutes."]}}